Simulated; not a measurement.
{"formula": "BaCo2N2", "space_group": "I4/mcm", "property": "magnetic ground state among collinear orders", "method": {"name": "r²SCAN", "program": "dft", "known_error": "On metals of V to Ni other than oxides and halides in our tests, it told rightly whether a magnet has a net moment or is an antiferromagnet in 82 of 96, made strong magnets' net moments 14% too large on average, and gave moments to 13 of 22 that have no magnetic order. Its competing phases and elements may have used any of our builds. Put on one zero, their energies agreed within 0.13 meV per atom in nine of ten, but about one magnetic run in fifty ended in another state."}, "notes": ["The moments are spins alone, and a site's is that within a sphere whose radius is about 0.4 of its atom's shortest bond.", "Plain r²SCAN's moments in the antiferromagnetic metals that we tested were about right where the measured ones are large, but 1 to 2 μB too high where those are about 2 μB or less. Plain r²SCAN also gives moments, small or large, to many metals that have no magnetic order.", "r²SCAN puts the magnetic metals Cr, Fe and Co too low in energy beside many of their compounds, so this crystal's energy above the hull may be too high."], "caution": "Some of these results are doubtful; see the notes after them.", "structure": {"cell": {"a": 6.039, "c": 9.005}, "sites": [["Ba", "4a", 0, 0, 0.25], ["Co", "8h", 0.132, 0.632, 0], ["N", "8h", 0.3361, 0.8361, 0]], "relaxed_in": "r²SCAN", "starting_structure": "a calculated one from the Materials Project"}, "values": {"magnetic_order": "antiferromagnetic", "kind_of_order_is_decided_in_this_method": false, "net_moment_μB_per_formula_unit": 0.0, "site_moments_μB": {"Co": [0.53, -0.53]}, "list_of_orders": [{"order": "the ground state's order (spins opposed in all of the Co–Co pairs at 2.25 Å, half at 3.33 Å and all at 4.94 Å)", "energy_meV_per_magnetic_atom": -0.6}, {"order": "spins opposed in all of the Co–Co pairs at 2.25 Å, half at 3.33 Å and none at 4.94 Å (0.4 μB on Co)", "energy_meV_per_magnetic_atom": -0.6}, {"order": "spins opposed in all of the Co–Co pairs at 2.25 Å and all at 4.94 Å (0.4 μB on only half of the Co)", "energy_meV_per_magnetic_atom": -0.3}, {"order": "no moments", "energy_meV_per_magnetic_atom": 0}]}, "ground_state": {"method": "r²SCAN", "program": "dft", "energy_above_hull_meV_per_atom": 36}, "notes_on_the_results": {"notes": ["By their coarse meshes of k-points, the list's energies can be several meV off.", "The magnetic order is undecided, since the lowest states are too close to rank with confidence. The values are for one of them. Spins are opposed in all of the Co–Co pairs at 2.26 Å. The spins form alternating (100) layers, 1.4 to 1.6 Å apart. The pairs that N bridges at over 140° are Co–N–Co at 3.34 Å (141°), half opposed. DFT often gives a metal weak moments that the real one lacks, so this one's may not be real.", "This is the lowest state found from 14 collinear starts. The list's distances and energies, per Co, are from rougher runs with fewer k-points, on the structure relaxed from parallel spins. With the two compared states relaxed and with the full k-points, this state lies 1.4 meV per Co below the state without moments.", "In its magnetic order, a distortion strains the crystal by up to 0.6% and shifts atoms by up to 0.04 Å, which is averaged out in the structure that is given.", "Without a U, r²SCAN may turn an insulating nitride with moments into a metal: in our tests HSE06 opened a gap of over 0.3 eV in 12 of 40 such metals."]}}